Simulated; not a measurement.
{"formula": "GdAlO3", "space_group": "Pnma", "property": "the elastic constants, and the bulk, shear and Young's moduli", "method": {"name": "small strains, starting from the crystal as relaxed in LAK", "program": "VASP 6.6.1", "run_in": "LAK", "as_run": ["VASP strained the relaxed crystal, in LAK."], "in_general": "The cell is strained slightly along each independent direction, its atoms are relaxed, and the elastic constants are read from the stresses, in the ground state's own method and magnetic order. The moduli are Hill's means for a dense polycrystal at 0 K. They say how a perfect crystal gives at first, and nothing of when it yields or breaks. Our DFT code, VASP or ABINIT gives the forces and stresses, and our own scripts fit the constants to them. Outside our DFT code they also relax the atoms, and they correct VASP's stress for its cutoff."}, "notes": ["VASP strained the relaxed crystal, in LAK."], "structure": {"cell": {"a": 5.34, "b": 7.492, "c": 5.279}, "sites": [["Gd", "4c", 0.0389, 0.25, 0.4916], ["Al", "4a", 0, 0, 0], ["O", "4c", 0.4854, 0.25, 0.5725], ["O", "8d", 0.2148, 0.5385, 0.7154]], "relaxed_in": "LAK", "starting_structure": "a measured one from the Crystallography Open Database"}, "values": {"bulk_modulus_in_GPa": 200, "shear_modulus_in_GPa": 122, "Young's_modulus_in_GPa": 305}, "notes_on_the_results": {"notes": ["Elastic constants in GPa (atoms relaxed under strains of about 1%, x along a and y in the plane of a and b): C₁₁ = 299, C₁₂ = 123, C₁₃ = 117, C₂₂ = 343, C₂₃ = 152, C₃₃ = 393, C₄₄ = 149, C₅₅ = 101, C₆₆ = 161.", "A polycrystal, by Hill's mean: bulk modulus 200 GPa, shear modulus 122 GPa, Young's modulus 305 GPa, Poisson's ratio 0.25."]}, "run_times": {"this_calculation": ["The learned potential PET-OMat, finite-difference Hessian to precondition DFT's relaxation, 7 runs (20 atoms): 11 to 12 s each on 4 vCPUs (AMD EPYC), summing to 83 s.", "VASP, LAK relaxation in a fixed cell for the elastic constants, 7 runs (20 atoms, 96 k-points, spin-polarised): from 16 min (2 steps) to 86 min (3 steps) on 16 vCPUs, summing to 6.1 h.", "Together these used 98 vCPU-hours."]}}